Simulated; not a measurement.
{"formula": "Tl3Pm2TbTe6", "space_group": "C2/m", "property": "band gap", "method": {"name": "HSE06, without phonons or spin–orbit coupling, but for the values that name the coupling", "program": "our DFT code", "known_error": "In our tests on six semiconductors with 4f electrons in the core, HSE06's gap was narrower than the measured one, mostly an edge of absorption, by 0.35 eV on average and by up to 0.6."}, "notes": ["Real 4f levels can lie within the gap, and absorb light below it.", "Coordinates of k are in the reciprocal axes of the conventional cell.", "The remaining notes are on the crystal's structure and ground state.", "Pm and Tb are calculated as trivalent, with their 4f electrons held in the core, so those moments and levels are left out. Their PAW files are pslibrary's, regenerated with an added f projector that was set by agreement with VASP.", "The ground state's values with spin–orbit coupling are our DFT code's without it, plus the changes that VASP finds in r²SCAN, since our DFT code can't add it with our PAW files that hold 4f electrons in the core."], "caution": "The crystal's structure or ground state is in some doubt; see the notes after the results.", "structure": {"cell": {"a": 7.748, "b": 13.419, "c": 8.484, "beta": 107.72}, "sites": [["Tl", "2a", 0, 0, 0], ["Tl", "4g", 0, 0.3315, 0], ["Pm", "4h", 0, 0.1664, 0.5], ["Tb", "2d", 0, 0.5, 0.5], ["Te", "4i", 0.2457, 0, 0.7212], ["Te", "8j", 0.2371, 0.3359, 0.7194]], "relaxed_in": "r²SCAN+rVV10", "starting_structure": "a calculated one from the Alexandria database"}, "values": {"band_gap_eV": 0.92, "gap_type": "indirect", "valence_top_at": "zone-boundary point k = (0, 0, 0.5)", "conduction_bottom_at": "zone-boundary point k = (0.5, 0.5, −0.5)", "least_direct_gap_eV": 1.76, "least_direct_gap_at": "zone-boundary point k = (0, 0, 0.5)", "band_gap_with_spin_orbit_eV": 0.81, "least_direct_gap_with_spin_orbit_eV": 1.56}, "ground_state": {"method": "r²SCAN+rVV10", "program": "our DFT code", "energy_above_hull_meV_per_atom": 1, "band_gap_eV": 0.7, "band_gap_with_spin_orbit_eV": 0.59, "magnetic_order_without_4f_moments": "none"}, "notes_on_the_results": {"notes": ["The gap with spin–orbit coupling is HSE06's, less the 0.11 eV that the coupling takes from the gap in VASP's r²SCAN on this structure. That is only an estimate, and may be too wide, since VASP's band edges weren't searched for. The least direct gap with it is estimated in the same way. The coupling can't be added in our DFT code, since our PAW files with 4f electrons in the core are only scalar-relativistic.", "The remaining notes are on the crystal's structure and ground state.", "The ground state's band edges weren't searched for again with spin–orbit coupling, so its gap with that may be too wide."]}, "run_times": {"this_property": ["Our DFT code, HSE06 single point with band energies (12 atoms, 36 k-points, bands at 5 k-points): 2.8 min on 32 vCPUs (Intel Xeon)."]}}